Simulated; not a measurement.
{"formula": "Ti2Ni3Al", "space_group": "P4/mmm", "property": "relaxed structure and formation energy", "method": {"name": "r²SCAN", "program": "dft", "known_error": "On alloys and other crystals with few anions or none in our tests, it missed measured formation enthalpies by 0.05 eV per atom and volumes by 1.5% on average. Its competing phases and elements may have used any of our builds. Put on one zero, their energies agreed within 0.13 meV per atom in nine of ten, but about one magnetic run in fifty ended in another state."}, "notes": ["A learned potential took the relaxation's first steps, and DFT finished it. No distortion of lower symmetry was looked for, except any that an order of spins or orbitals brings, so the crystal may be unstable against one.", "The hull is built from a list of measured and predicted phases of these elements, in the same method. Most of those were relaxed by a learned potential and then loosely by DFT, which in a few left the potential's cell as it was.", "In our tests the cohesive energies of 22 transition metals missed by 0.4 eV per atom on average, and a compound carries its elements' errors in proportion.", "The states at the Fermi level are averaged over about 0.1 eV.", "A label such as Ni1 counts that element's sites, in the structure's order.", "The formation energy is relative to ω-Ti (lower in r²SCAN than its usual form), ferromagnetic fcc Ni and fcc Al.", "Our list of phases has no other structure of this formula, so none was compared."], "structure": {"cell": {"a": 2.929, "c": 8.991}, "sites": [["Ti", "2g", 0, 0, 0.1718], ["Ni", "1c", 0.5, 0.5, 0], ["Ni", "2h", 0.5, 0.5, 0.3399], ["Al", "1b", 0, 0, 0.5]], "relaxed_in": "r²SCAN", "before_relaxation": {"source": "a calculated one from the Alexandria database", "space_group": "P4/mmm", "cell": {"a": 2.94, "c": 9.132}, "sites": [["Ti", "2g", 0, 0, 0.1721], ["Ni", "1c", 0.5, 0.5, 0], ["Ni", "2h", 0.5, 0.5, 0.341], ["Al", "1b", 0, 0, 0.5]]}}, "values": {"formation_energy_eV_per_atom": -0.457, "energy_above_hull_meV_per_atom": 101, "cohesive_energy_eV_per_atom": 4.94, "band_gap_eV": 0.0, "states_at_fermi_level_per_eV_per_atom": 0.9, "unenhanced_sommerfeld_coefficient_mJ_per_K2_per_mol_of_atoms": 2.12, "density_g_per_cm3": 6.43, "volume_Å3_per_atom": 12.85, "magnetic_order": "none", "dimensions_of_bonding": 3, "is_polar": false, "nearest_neighbours_Å": {"Ni–Al": 2.52, "Ti–Ni": 2.56}, "neighbours": {"Ti": "8 Ni (4 at 2.56 and 4 at 2.58 Å), 5 Ti (4 at 2.93 and 1 at 3.09 Å) and 1 Al at 2.95 Å", "Ni1": "8 Ti at 2.58 Å and 4 Ni at 2.93 Å", "Ni2": "4 Al at 2.52 Å, 4 Ti at 2.56 Å and 5 Ni (1 at 2.88 and 4 at 2.93 Å)", "Al": "8 Ni at 2.52 Å, 4 Al at 2.93 Å and 2 Ti at 2.95 Å"}, "lowest_mixture_of_other_formulas": [{"formula": "Ni2TiAl", "space_group": "Fm-3m", "share_of_atoms": 0.667, "formation_energy_eV_per_atom": -0.636, "structure_is_from": "the Materials Project"}, {"formula": "TiNi", "space_group": "Cmcm", "share_of_atoms": 0.333, "formation_energy_eV_per_atom": -0.4, "structure_is_from": "the Materials Project"}], "energy_above_that_mixture_meV_per_atom": 101}, "notes_on_the_results": {"notes": ["No lower state came from starting with parallel or opposed spins. The first, coarse run had moments, which died in the relaxation."]}, "run_times": {"relaxation_and_ground_state": ["The learned potential PET-OMat, first guess at the structure, which DFT may not use (6 atoms): 9 s on 4 vCPUs (AMD EPYC).", "r²SCAN single point, 18 runs: from 7 s (6 atoms, 392 k-points, light settings) to 31 s (12 atoms, 196 k-points, spin-polarised, light settings) on 4 vCPUs (Intel Xeon), summing to 4.8 min.", "r²SCAN relaxation, 3 runs (6 atoms, 5 steps): from 13 s to 19 s (both of those: 486 k-points, spin-polarised) on 16 vCPUs (Intel Xeon), summing to 47 s.", "r²SCAN single point with band energies (6 atoms, 588 k-points, bands at 247 k-points): 17 s on 4 vCPUs (Intel Xeon).", "Together these used 34 vCPU-minutes."]}}